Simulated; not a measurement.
{"formula": "K2ScSi4O10F", "space_group": "I4/m", "property": "relaxed structure and formation energy", "method": {"name": "r²SCAN", "program": "dft", "known_error": "On oxides and halides in our tests, it missed measured formation enthalpies by 0.07 eV per atom and volumes by 1% on average. Its competing phases and elements may have used any of our builds. Put on one zero, their energies agreed within 0.13 meV per atom in nine of ten, but about one magnetic run in fifty ended in another state."}, "notes": ["A learned potential took the relaxation's first steps, and DFT finished it. No distortion of lower symmetry was looked for, except any that an order of spins or orbitals brings, so the crystal may be unstable against one.", "The hull is built from a list of measured and predicted phases of these elements, in the same method. Most of those were relaxed by a learned potential and then loosely by DFT, which in a few left the potential's cell as it was.", "In our tests the cohesive energies of 22 transition metals missed by 0.4 eV per atom on average, and a compound carries its elements' errors in proportion.", "A label such as O1 counts that element's sites, in the structure's order.", "Our list of phases has no other structure of this formula, so none was compared.", "The gap in r²SCAN is typically 20 to 30% too narrow, by our tests."], "values": {"formation_energy_eV_per_atom": -3.121, "energy_above_hull_meV_per_atom": 0, "cohesive_energy_eV_per_atom": 6.1, "band_gap_eV": 5.42, "gap_is_direct": false, "least_direct_gap_eV": 5.49, "density_g_per_cm3": 2.68, "volume_Å3_per_atom": 14.29, "magnetic_order": "none", "dimensions_of_bonding": 3, "is_polar": false, "nearest_neighbours_Å": {"Si–O": 1.58, "Sc–F": 2.0, "K–O": 2.8}, "neighbours": {"K": "9 O (7 at 2.80 to 2.97 and 2 at 3.41 Å) and 1 F at 2.90 Å", "Sc": "2 F at 2.00 and 2.08 Å and 4 O at 2.07 Å [ScF₂O₄ octahedron, angles 85 to 95°]", "Si": "4 O (1 at 1.58 and 3 at 1.64 Å) [SiO₄ tetrahedron, angles 106 to 114°]", "O1": "2 Si at 1.64 Å (146° apart) and 1 K at 2.97 Å", "O2": "1 Si at 1.58 Å, 1 Sc at 2.07 Å (Si–O–Sc 152°) and 2 K at 2.80 and 2.81 Å", "O3": "2 Si at 1.64 Å (144° apart) and 2 K at 2.92 and 3.41 Å", "F1": "2 Sc at 2.08 Å (180° apart) and 4 K at 2.90 Å", "F2": "2 Sc at 2.00 Å (180° apart)"}, "shortest_distances_of_other_pairs_Å": {"Si–Si": 3.11, "K–Si": 3.49, "Sc–Si": 3.55, "K–Sc": 3.57}, "lowest_mixture_of_other_formulas": [{"formula": "K2ScSi2O6F", "space_group": "P4_2/mnm", "share_of_atoms": 0.667, "formation_energy_eV_per_atom": -3.128}, {"formula": "SiO2", "space_group": "P3_221", "share_of_atoms": 0.333, "formation_energy_eV_per_atom": -3.021, "structure_is_from": "the Materials Project"}], "energy_above_that_mixture_meV_per_atom": -28}, "measured": ["Measured at an unlisted temperature: a = 11.207 Å and c = 8.166 Å (Kolitsch and Tillmanns, European Journal of Mineralogy, 2004; COD 9005639). The relaxed volume is 0.3% larger. In the measured cell, the relaxed fractional coordinates put every atom within 0.04 Å of its measured place.", "Measured: volume 14.24 Å³/atom (diffraction)."], "structure": {"cell": {"a": 11.221, "c": 8.169}, "sites": [["K", "8h", 0.1832, 0.1819, 0], ["Sc", "4e", 0, 0, 0.2551], ["Si", "16i", 0.0112, 0.6863, 0.3084], ["O", "8h", 0.183, 0.4466, 0], ["O", "16i", 0.0014, 0.1842, 0.2348], ["O", "16i", 0.1138, 0.6149, 0.2048], ["F", "2a", 0, 0, 0], ["F", "2b", 0, 0, 0.5]], "relaxed_in": "r²SCAN", "before_relaxation": {"source": "a measured one from the Crystallography Open Database", "space_group": "I4/m", "cell": {"a": 11.207, "c": 8.166}, "sites": [["K", "8h", 0.1846, 0.185, 0], ["Sc", "4e", 0, 0, 0.2552], ["Si", "16i", 0.0107, 0.6863, 0.3084], ["O", "8h", 0.1826, 0.4483, 0], ["O", "16i", 0.0011, 0.1842, 0.2354], ["O", "16i", 0.1141, 0.615, 0.2065], ["F", "2a", 0, 0, 0], ["F", "2b", 0, 0, 0.5]]}}, "notes_on_the_results": {"notes": ["Through its 4 O and 2 F, Sc shares corners with 2 Sc (Sc–F–Sc 180°) and 4 Si. Through its 4 O, Si shares corners with 1 Sc and 3 Si (Si–O–Si 144 to 146°). That count leaves out K.", "The formation energy is relative to bcc K, hcp Sc (ferromagnetic in r²SCAN, unlike the real metal; the moments lower that metal by about 40 meV per Sc atom), diamond Si, O₂ molecules and F₂ molecules.", "The relaxed crystal is itself among the listed phases, one from the Materials Project, and the Materials Project or the COD lists a sample in its space group.", "No moments survive from a start with parallel spins.", "The band gap is indirect, from the zone-boundary point k = (1, 0, 0) to Γ. The least direct gap lies at Γ. Here k is in the reciprocal axes of the conventional cell."]}, "run_times": {"relaxation_and_ground_state": ["The learned potential PET-MAD, first guess at the structure, which DFT may not use (36 atoms): 15 s on 4 vCPUs (AMD EPYC).", "r²SCAN single point, 2 runs (36 atoms): 11 s (3×3×3 k-mesh, spin-polarised) and 11 s (96 k-points) on 16 vCPUs (AMD EPYC).", "r²SCAN relaxation (36 atoms, 3×3×3 k-mesh, 6 steps): 12 s on 16 vCPUs (AMD EPYC).", "r²SCAN single point with band energies, 2 runs (36 atoms, 3×3×3 k-mesh): 7 s (bands at 6 k-points) and 14 s (bands at 27 k-points) on 16 vCPUs (AMD EPYC).", "Together these used 16 vCPU-minutes."]}}